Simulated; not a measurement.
{"formula": "In3GaO6", "space_group": "R-3", "property": "point defect", "of": {"defect": "Ga on In's site"}, "method": {"name": "HSE06 supercell at one k-point, with the atoms held where r²SCAN left them after a search in PBEsol, and corrected for its size", "program": "VASP 6.6.1, with our DFT code for the band gap and the permittivities, and pydefect 0.10.1 for the correction", "known_error": "This sort of defect wasn't checked systematically, but donors' levels deeper than 0.1 eV were 0.3 eV from measured ones on average, and anion vacancies' 0.5 eV; it binds localised holes less deeply than our study in r²SCAN, by up to 2 eV in the widest gaps."}, "notes": ["Charges from +4 to −2 were calculated, in a supercell of 80 atoms whose images lie 10.6 Å apart. There, at one mean-value k-point, away from Γ, VASP relaxed 20 defect structures with PBEsol, and then, with r²SCAN, the best at each charge that the defect held. A relaxation stops, often at its first step in the second functional, once it is predicted to gain under 4 meV more in the first or 8 meV in the second, and that gain is counted. One that runs out of steps may have up to 50 meV left. The size correction (after Kumagai and Oba) uses a static permittivity of 10.4 to 11.8 by axis.", "An electron that might trap itself beside it wasn't sought. This Ga has no valence electron left to give once the defect's charge is 0, so at +2 the further holes are on the host's atoms, some of which may have formed a new bond. Only the nearest neighbours are listed, so longer bonds may be left out.", "The remaining notes are on the crystal's structure and ground state.", "The gap of an oxide of Zn, Cd, In or tetravalent Sn in r²SCAN is often half the real one."], "caution": "Some of these results are doubtful; see the notes after them.", "values": {"host_band_gap_eV": 3.0, "stable_charges": [2, 0], "transition_levels": [{"charges": "+2/0", "above_valence_band_eV": 0.74, "below_conduction_band_eV": 2.26}]}, "structure": {"cell": {"a": 8.94, "c": 10.578}, "sites": [["In", "18f", 0.0426, 0.2667, 0.2067], ["Ga", "3a", 0, 0, 0], ["Ga", "3b", 0, 0, 0.5], ["O", "18f", 0.0241, 0.2036, 0.4026], ["O", "18f", 0.0268, 0.185, 0.883]], "relaxed_in": "r²SCAN", "starting_structure": "a calculated one from the Alexandria database"}, "ground_state": {"method": "r²SCAN", "program": "our DFT code", "energy_above_hull_meV_per_atom": 20, "magnetic_order": "none"}, "notes_on_the_results": {"notes": ["VASP then ran HSE06 on three of the defect's structures and on the perfect cell, with the atoms held. Those are the states that were stable in r²SCAN or might become so, and the hybrid hasn't tested any other charge. The valence-band top is the perfect cell's highest level, moved by r²SCAN's step from its k-point to the true top, and the gap of 3.0 eV is HSE06's by our DFT code.", "As the Fermi level rises through the gap, the defect's charge goes from +2 to 0. (+2/0) lies 0.74 eV above the valence-band top and 2.26 eV below the conduction-band bottom. It takes more than one electron at once (negative U), and there the charge +1 lies 0.30 eV higher. No negative state was found to be stable in the gap.", "Counting from the valence-band top, the study from r²SCAN's energies, in the same gap, has (+2/+1) unsettled at 0.46 eV; (+1/0) at 0.72 eV. That study's energy at a charge of +1 isn't plain r²SCAN's, whose self-interaction tends to spread a carrier. The trapped hole's energy is taken from its orbital, as calculated in the same structure without that carrier.", "At a charge of 0, it has 6 O at 1.98 to 2.14 Å, where In had 6 O at 2.13 to 2.25 Å. At a charge of +2, it has 5 O at 1.89 to 2.00 Å, where In had 6 O at 2.13 to 2.25 Å (of which 1 O is now 2.65 Å away), and lies 0.5 Å off the site, and one O atom has moved 1.4 Å off its site.", "With self-interaction taken out, the study in r²SCAN traps a hole 0.72 eV from the valence-band top, at a charge of +1. Methods can differ by half an eV or more on such a carrier, even on one structure.", "In the study in r²SCAN, but for the move of the valence-band top to HSE06's, the last hole at a charge of +2 is bound hardly more deeply, if at all, than one that traps itself in the perfect crystal, which gains 0.37 eV with its self-interaction avoided. So it may belong or pass to the host, and that charge may not be stable. HSE06 often makes so wide a gap too narrow, by a few tenths of an eV or, in the widest, by over 2 eV, so levels may lie further from one edge or both than is given, and one just inside the true gap may be missed."]}, "run_times": {"this_property": ["Our DFT code, r²SCAN single point (20 atoms, 54 k-points): 14 s on 4 vCPUs (Intel Xeon).", "Our DFT code, HSE06 single point with band energies (20 atoms, 54 k-points, bands at 2 k-points): 84 s on 16 vCPUs (AMD EPYC).", "Our DFT code, r²SCAN single point with band energies (20 atoms, 81 k-points, bands at 4 k-points): 14 s on 4 vCPUs (AMD EPYC).", "Our DFT code, r²SCAN DFPT Γ-point phonons, permittivity and Born charges with their ground state (20 atoms, 54 k-points, further k-points of its own for the field's response): 79 s on 16 vCPUs (AMD EPYC).", "pydefect, finite-size charge corrections, 28 runs: 2 to 4 s each on 4 vCPUs, summing to 71 s.", "Its runs, timed or not, include those on the perfect crystal, and the semilocal search for the defect's structures."]}}